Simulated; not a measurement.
{"formula": "SrPbBi2TiNb2O12", "space_group": "I4mm", "property": "refractive index and optical absorption", "method": {"name": "r²SCAN by independent particles, moved to HSE06's gap, without excitons, local fields, phonons or spin–orbit coupling", "program": "dft", "known_error": "In our tests on 54 crystals with direct gaps over 1.2 eV, it missed the refractive index measured below the gap by 3% on average, while Abbe numbers were about a quarter too high, and absorption near the edge was often only half the measured."}, "notes": ["If p, d or f levels of Pb and Bi form a band edge, spin–orbit coupling mixes them, which can brighten a weak or forbidden transition, though not one that parity forbids, and can shrink the spread between polarisations.", "The onsets share the error of HSE06's gap. In our tests on 25 oxides of early transition metals to which it gave 2 to 4 eV, HSE06 missed the measured gap, mostly an edge of absorption, by 0.4 eV on average, and was usually too wide.", "Coordinates of k are in the reciprocal axes of the conventional cell.", "The remaining notes are on the crystal's structure and ground state.", "The gap in r²SCAN is typically 20 to 30% too narrow, by our tests."], "caution": "Some of these results are doubtful; see the notes after them.", "values": {"refractive_index_at_long_wavelengths": 2.38, "electronic_permittivity": 5.66, "refractive_index_at_589_nm": 2.47, "refractive_index_at_589_nm_by_polarisation": {"across c": 2.49, "along c": 2.44}, "birefringence_at_long_wavelengths": 0.048, "birefringence_at_589_nm": 0.055, "abbe_number": null, "onset_of_direct_absorption_at_1_per_μm_eV": 3.83, "onset_above_band_gap_eV": 1.46, "onset_of_direct_absorption_at_10_per_μm_eV": 4.35, "direct_absorption_at_589_nm_per_μm": 0, "efficiency_of_an_ideal_solar_cell_0.5_μm_thick_by_direct_absorption_percent": 0.3}, "structure": {"cell": {"a": 3.912, "c": 32.517}, "sites": [["Sr", "2a", 0, 0, -0.0001], ["Pb", "2a", 0, 0, 0.1178], ["Bi", "2a", 0, 0, 0.2715], ["Bi", "2a", 0, 0, 0.8464], ["Ti", "2a", 0, 0, 0.559], ["Nb", "2a", 0, 0, 0.433], ["Nb", "2a", 0, 0, 0.687], ["O", "2a", 0, 0, 0.3758], ["O", "2a", 0, 0, 0.4993], ["O", "2a", 0, 0, 0.6199], ["O", "2a", 0, 0, 0.7446], ["O", "4b", 0, 0.5, 0.0585], ["O", "4b", 0, 0.5, 0.1812], ["O", "4b", 0, 0.5, 0.3094], ["O", "4b", 0, 0.5, 0.4404]], "relaxed_in": "r²SCAN", "starting_structure": "a calculated one from the Materials Project"}, "ground_state": {"method": "r²SCAN", "program": "dft", "energy_above_hull_meV_per_atom": 25, "magnetic_order": "none"}, "notes_on_the_results": {"notes": ["Every transition is moved up by 0.90 eV, which makes the least direct gap 3.18 eV, as in HSE06. The band gap in HSE06 is 2.38 eV, and without phonons nothing is absorbed between the two.", "The transition across r²SCAN's least direct gap, at the zone-boundary point k = (0, 0, 1), is forbidden or nearly so: its Kane energy 2|p|²/m is under 0.01 eV. The first transition at that point whose mean Kane energy is 1 eV or more lies 0.71 eV higher.", "Direct absorption that is under 1 per μm, but can still matter in a thick piece, begins at the least direct gap of 3.18 eV.", "Some polarisation reaches 1 per μm at 3.76 eV, and at 3.87 eV all of them do, a spread of 0.11 eV. By axis, it is first reached at 3.87 eV across c and 3.76 eV along c. In between, the strongest absorption falls back to 1.6 per μm, at 3.86 eV.", "Up to 10 eV, the mean ε₂, smoothed by 0.1 eV, has a peak of 9.5 at 6.0 eV.", "The mean index rises by 0.0732 from 656 to 486 nm, for an Abbe number of 20.1, which doesn't count, since with phonons the crystal would absorb some of that light across its indirect gap.", "Sunlight (AM1.5G) offers 7.8 mA/cm² above the band gap of 2.38 eV, of which a film 500 nm thick on a mirror, with no reflection at its front, absorbs 0.1 by direct transitions. With only the radiative loss of a perfect absorber with that gap, a film's efficiency would be 0.3%. With so indirect a gap a real film also absorbs with a phonon's help, as silicon does, and could be far more efficient."]}, "run_times": {"this_property": ["HSE06 single point with band energies (19 atoms, 49 k-points, bands at 5 k-points): 56 s on 16 vCPUs (Intel Xeon).", "r²SCAN single point with independent-particle optics (19 atoms, 81 k-points, 157 bands, k·p interpolation between the k-points): 2.5 min on 4 vCPUs (Intel Xeon).", "r²SCAN single point with independent-particle optics (19 atoms, 81 k-points, 1 k-point for the optics, 47 empty bands): 56 s on 4 vCPUs (Intel Xeon).", "Together these used 29 vCPU-minutes."]}}